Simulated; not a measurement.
{"formula": "LaY2In3Te6", "space_group": "C2/m", "property": "relaxed structure and formation energy", "method": {"name": "r²SCAN+rVV10", "program": "our DFT code"}, "notes": ["A learned potential took the relaxation's first steps, and DFT finished it. No distortion of lower symmetry was looked for, except any that an order of spins or orbitals brings, so the crystal may be unstable against one.", "The values with spin–orbit coupling rest on a further run, with no atom moved. All the others leave it out. In our tests on six compounds, our DFT code and VASP differed by 0.01 eV per atom on average in the coupling's effect on the formation energy.", "The hull is built from a list of measured and predicted phases of these elements, in the same method. Most of those were relaxed by a learned potential and then loosely by DFT, which in a few left the potential's cell as it was.", "In our tests the cohesive energies of 22 transition metals missed by 0.4 eV per atom on average, and a compound carries its elements' errors in proportion.", "A label such as In1 counts that element's sites, in the structure's order.", "Our list of phases has no other structure of this formula, so none was compared."], "caution": "Some of these results are doubtful; see the notes after them.", "structure": {"cell": {"a": 7.71, "b": 13.337, "c": 8.412, "beta": 107.75}, "sites": [["La", "2a", 0, 0, 0], ["Y", "4g", 0, 0.333, 0], ["In", "2d", 0, 0.5, 0.5], ["In", "4h", 0, 0.1638, 0.5], ["Te", "4i", 0.2712, 0, 0.7781], ["Te", "8j", 0.2479, 0.1725, 0.226]], "relaxed_in": "r²SCAN+rVV10", "before_relaxation": {"source": "a calculated one from the Alexandria database", "space_group": "C2/m", "cell": {"a": 7.775, "b": 13.454, "c": 8.503, "beta": 107.74}, "sites": [["La", "2a", 0, 0, 0], ["Y", "4g", 0, 0.333, 0], ["In", "2d", 0, 0.5, 0.5], ["In", "4h", 0, 0.1641, 0.5], ["Te", "4i", 0.2712, 0, 0.7801], ["Te", "8j", 0.2466, 0.1722, 0.2231]]}}, "values": {"formation_energy_eV_per_atom": -1.165, "energy_above_hull_meV_per_atom": 53, "cohesive_energy_eV_per_atom": 4.16, "band_gap_eV": 0.18, "gap_is_direct": false, "least_direct_gap_eV": 0.83, "density_g_per_cm3": 5.75, "volume_Å3_per_atom": 34.33, "magnetic_order": "none", "formation_energy_with_spin_orbit_eV_per_atom": -1.155, "band_gap_with_spin_orbit_eV": 0.13, "least_direct_gap_with_spin_orbit_eV": 0.78, "dimensions_of_bonding": 3, "is_polar": false, "nearest_neighbours_Å": {"Y–Te": 3.09, "La–Te": 3.2, "In–Te": 3.33}, "neighbours": {"La": "6 Te (2 at 3.20 and 4 at 3.22 Å) [LaTe₆ octahedron]", "Y": "6 Te (2 at 3.09, 2 at 3.10 and 2 at 3.11 Å) [YTe₆ octahedron]", "In1": "6 Te (2 at 3.33 and 4 at 3.41 Å) [InTe₆ octahedron, angles 81 to 99°]", "In2": "6 Te (2 at 3.34, 2 at 3.41 and 2 at 3.42 Å) [InTe₆ octahedron, angles 81 to 100°]", "Te1": "2 Y at 3.09 Å, 1 La at 3.20 Å and 3 In (1 at 3.33 and 2 at 3.41 Å)", "Te2": "2 Y at 3.10 and 3.11 Å, 1 La at 3.22 Å and 3 In (1 at 3.34, 1 at 3.41 and 1 at 3.42 Å)"}, "lowest_mixture_of_other_formulas": [{"formula": "Y2Te3", "space_group": "Fddd", "share_of_atoms": 0.417, "formation_energy_eV_per_atom": -1.685, "structure_is_from": "the Materials Project"}, {"formula": "LaInTe2", "space_group": "Amm2", "share_of_atoms": 0.333, "formation_energy_eV_per_atom": -1.328, "structure_is_from": "Alexandria"}, {"formula": "In4Te3", "space_group": "Pnnm", "share_of_atoms": 0.194, "formation_energy_eV_per_atom": -0.377, "structure_is_from": "the Materials Project"}, {"formula": "In", "share_of_atoms": 0.056}], "energy_above_that_mixture_meV_per_atom": 53}, "notes_on_the_results": {"notes": ["With a gap as narrow as this crystal's, r²SCAN+rVV10 can put the wrong valley lowest, as it does in Ge.", "Through its 6 Te, La shares edges with 6 Y and 6 In, and corners with 6 In. Through its 6 Te, Y shares edges with 3 La, 3 Y and 6 In, and corners with 6 In. Through its 6 Te, each In shares edges with 2 La, 4 Y and 6 In, and corners with 2 La and 4 Y.", "The formation energy is relative to double hcp La, hcp Y (ferromagnetic in r²SCAN+rVV10, unlike the real metal; the moments lower that metal by about 40 meV per Y atom), fcc In and trigonal Te.", "No moments survive from a start with parallel spins.", "The band gap is indirect, from the zone-boundary point k = (0, 0, 0.5) to the zone-boundary point k = (0.5, 0.5, −0.5). The least direct gap lies at the zone-boundary point k = (0, 0, 0.5). Here k is in the reciprocal axes of the conventional cell.", "In r²SCAN+rVV10, a gap as narrow as this crystal's is often half the real one, or less."], "on_the_method": {"known_error": "On compounds with a large volume per atom in our tests, it missed measured formation enthalpies by 0.06 eV per atom and volumes by 1.7% on average. Its competing phases and elements may have used any of our builds. Put on one zero, their energies agreed within 0.13 meV per atom in nine of ten, but about one magnetic run in fifty ended in another state."}}, "run_times": {"relaxation_and_ground_state": ["The learned potential PET-MAD, first guess at the structure, which DFT may not use (12 atoms): 19 s on 4 vCPUs (AMD EPYC).", "Our DFT code, r²SCAN+rVV10 single point, 2 runs (12 atoms): 6 s (30 k-points) and 10 s (3×3×3 k-mesh, spin-polarised) on 4 vCPUs (AMD EPYC).", "Our DFT code, r²SCAN+rVV10 single point (12 atoms, 128 k-points): 10 s on 16 vCPUs (AMD EPYC).", "Our DFT code, r²SCAN+rVV10 relaxation, 2 runs (12 atoms): 11 s (100 k-points, 2 steps) and 14 s (45 k-points, 6 steps) on 16 vCPUs (AMD EPYC).", "Our DFT code, r²SCAN+rVV10 single point with band energies, 2 runs (12 atoms, 63 k-points): 9 s (bands at 30 k-points) and 23 s (bands at 119 k-points) on 16 vCPUs (AMD EPYC).", "Our DFT code, r²SCAN+rVV10+SOC single point with band energies (12 atoms, 30 k-points, bands at 11 k-points): 16 s on 16 vCPUs (AMD EPYC).", "Together these used 24 vCPU-minutes."]}}